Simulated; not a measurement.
{"formula": "BiCdS2Br", "space_group": "C2/m", "property": "refractive index and optical absorption", "method": {"name": "r²SCAN with spin–orbit coupling, by independent particles, with the shift that would give HSE06's gap without the coupling, and without excitons, local fields or phonons", "program": "dft", "known_error": "In our tests it missed 15 measured gaps of compounds of Tl, Pb or Bi by 0.4 eV on average, mostly too low, and eight refractive indices were 4% too high."}, "notes": ["Each transition is smeared by 0.1 eV, which limits how well an onset is placed.", "The remaining notes are on the crystal's structure and ground state.", "Without spin–orbit coupling, the gap in r²SCAN of a compound of Pb, Bi or Po can be far wider than the real one, as it is in PbTe and Bi₂Te₃.", "With spin–orbit coupling a gap in r²SCAN is usually too narrow, so it needn't be nearer the real one than the gap without."], "values": {"refractive_index_at_long_wavelengths": 2.81, "electronic_permittivity": 7.87, "refractive_index_at_589_nm": 3.2, "refractive_index_at_589_nm_by_polarisation": {"at 38° from c": 2.89, "at 39° from a": 3.27, "along b": 3.44}, "birefringence_at_long_wavelengths": 0.324, "birefringence_at_589_nm": 0.549, "abbe_number": null, "onset_of_direct_absorption_at_1_per_μm_eV": 2.42, "onset_above_band_gap_eV": 0.27, "onset_of_direct_absorption_at_10_per_μm_eV": 2.68, "direct_absorption_at_589_nm_per_μm": 0, "efficiency_of_an_ideal_solar_cell_0.5_μm_thick_by_direct_absorption_percent": 13.6}, "structure": {"cell": {"a": 13.073, "b": 4.03, "c": 9.656, "beta": 91.58}, "sites": [["Bi", "4i", 0.283, 0, 0.1941], ["Cd", "2a", 0, 0, 0], ["Cd", "2c", 0, 0, 0.5], ["S", "4i", 0.0812, 0, 0.7564], ["S", "4i", 0.3563, 0, 0.9464], ["Br", "4i", 0.3625, 0, 0.57]], "relaxed_in": "r²SCAN", "starting_structure": "a measured one from the Crystallography Open Database"}, "ground_state": {"method": "r²SCAN", "program": "dft", "energy_above_hull_meV_per_atom": 0, "magnetic_order": "none"}, "notes_on_the_results": {"notes": ["Every transition is moved up by 0.43 eV, which without the coupling would make the least direct gap 2.58 eV, as in HSE06. The coupling narrows r²SCAN's least direct gap by 0.42 eV, to 1.73 eV, which the shift makes 2.16 eV. It narrows r²SCAN's band gap by 0.43 eV, and the same change turns the 2.58 eV in HSE06 into 2.15 eV.", "The polarisations' onsets lie close together: their spread, from where one reaches 1 per μm to where all do, is 0.06 eV.", "Up to 9 eV, the mean ε₂, smoothed, has peaks of 9.6 at 3.3 eV and 12 at 4.8 eV.", "The mean index rises by 0.6016 from 656 to 486 nm, for an Abbe number of 3.7, which doesn't count, since the crystal absorbs at or near those wavelengths.", "Sunlight (AM1.5G) offers 11.5 mA/cm² above the band gap of 2.15 eV, of which a film 500 nm thick on a mirror, with no reflection at its front, absorbs 8.0. With only the radiative loss of a perfect absorber with that gap, a film's efficiency would be 13.6%.", "Without the coupling, by the same functional and shift, absorption would reach 1 per μm at 2.99 eV, which is 0.41 eV above its band gap of 2.58 eV; the spread between polarisations would be 0.15 eV; the index at 589 nm would be 2.99; a film's efficiency would be 4.7%."]}, "run_times": {"this_property": ["r²SCAN single point, 2 runs (10 atoms): 8 s (40 k-points) and 15 s (162 k-points) on 4 vCPUs (AMD EPYC).", "HSE06 single point with band energies (10 atoms, 48 k-points, bands at 1 k-point): 27 s on 16 vCPUs (AMD EPYC).", "r²SCAN+SOC single point with band energies (10 atoms, 40 k-points, with a search for the band edges over many further k-points): 15 s on 16 vCPUs (AMD EPYC).", "r²SCAN+SOC single point with independent-particle optics (10 atoms, 60 k-points, 1,620-point k-mesh for the optics, 94 empty bands): 43 min on 16 vCPUs (AMD EPYC).", "r²SCAN single point with independent-particle optics (10 atoms, 60 k-points, 1,620-point k-mesh for the optics, 47 empty bands): 2.0 min on 16 vCPUs (AMD EPYC).", "r²SCAN single point with independent-particle optics (10 atoms, 80 k-points, 47 empty bands): 5.1 min on 4 vCPUs (AMD EPYC).", "Together these used 13 vCPU-hours."]}}